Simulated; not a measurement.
{"formula": "MgZrO3", "space_group": "R3c", "property": "effective masses", "method": {"name": "r²SCAN without spin–orbit coupling or phonons, as the bare bands' conductivity masses, averaged over each edge's carriers at 300 K", "program": "The DFT code and BoltzTraP2 26.3.1", "known_error": "We have no test on bands as narrow as its holes', whose masses depend strongly on the functional, and whose real carriers often hop as small polarons, while in our tests the electrons' masses of 12 semiconductors were 8% off HSE06's."}, "notes": ["A carrier's mass is the harmonic mean over directions.", "The distance to the next band is the least at one k-point, among the states within 0.1 eV of the edge.", "Coordinates of k are in the reciprocal axes of the conventional cell.", "The remaining notes are on the crystal's structure and ground state.", "The gap in r²SCAN is typically 20 to 30% too narrow, by our tests."], "caution": "The crystal's structure or ground state is in some doubt; see the notes after the results.", "structure": {"cell": {"a": 5.288, "c": 14.237}, "sites": [["Mg", "6a", 0, 0, 0], ["Zr", "6a", 0, 0, 0.2119], ["O", "18b", 0.0326, 0.3642, 0.2724]], "relaxed_in": "r²SCAN", "starting_structure": "a calculated one from the Alexandria database"}, "values": {"electron_mass_mₑ": 2.1, "electron_masses_by_direction_mₑ": {"in the ab plane": 2.0, "along c": 2.3}, "electron_density_of_states_mass_mₑ": 9.4, "effective_density_of_conduction_states_at_300_K_per_cm3": 7.3e+20, "conduction_bottom_at": "near k = (0.32, 0.29, 0.02)", "distance_to_the_next_conduction_band_eV": 0.0, "hole_mass_mₑ": 5.3, "hole_masses_by_direction_mₑ": {"in the ab plane": 6.3, "along c": 4.0}, "hole_density_of_states_mass_mₑ": 21, "effective_density_of_valence_states_at_300_K_per_cm3": 2.4e+21, "valence_top_at": "near k = (0.32, 0.29, 0.02)", "distance_to_the_next_valence_band_eV": 0.0}, "ground_state": {"method": "r²SCAN", "program": "dft", "energy_above_hull_meV_per_atom": 48, "magnetic_order": "none"}, "notes_on_the_results": {"notes": ["The remaining notes are on the crystal's structure and ground state.", "Learned potentials relaxed some other structures of this formula and put them higher, and DFT didn't calculate them, so one may still be lower."]}, "run_times": {"this_property": ["r²SCAN single point with band energies, 3 runs (10 atoms, 108 k-points): from 5 s (bands at 2 k-points) to 14 s (bands at 192 k-points) on 4 vCPUs (AMD EPYC), summing to 26 s.", "r²SCAN single point with band energies, 4 runs (10 atoms, 108 k-points): from 6 s (bands at 267 k-points) to 11 s (bands at 320 k-points) on 16 vCPUs (AMD EPYC), summing to 34 s.", "BoltzTraP2, band interpolation and Boltzmann transport (10 atoms, 7 bands, 746 irreducible k-points): 38 s on 4 vCPUs (AMD EPYC).", "Together these used 13 vCPU-minutes."]}}